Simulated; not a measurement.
{"material": "amorphous SiO₂/largely crystalline HfO₂ with an oxide layer of 75% Pa and 25% Eu", "family": "dipole layers between amorphous silica and largely crystalline hafnia", "design": {"dopant": "Pa", "codopant": "Eu", "share": 25}, "added_cations_1e14_per_cm2": {"Eu": 1.81, "Pa": 5.44}, "method": "Learned potentials made this structure. NEP89 quenched the two films, and PET-MAD relaxed them, and then, with every mass set to 25 u, melted the middle of the stack at 5000 K, held it at 3200 K for 4.5 ps, cooled it to 1400 K in 9 ps and then to 100 K, and relaxed it. r²SCAN in VASP at 420 eV (PAW, Γ point, dipole correction) then relaxed it for up to 12 steps, towards 0.12 eV/Å. Atoms tagged 0 stayed where the potentials put them, and those tagged 2 moved as one body. A threshold shift is the vacuum step of a blank, which is the same stack with a layer of HfO₂, less this stack's. The learned potential is poor for open 4f shells, so it melted Y in place of Eu, and only the DFT relaxation tells the two apart. There Eu is trivalent, with its 4f electrons held in the core, so their levels are left out of the gap. Our DFT code has no PAW file of Eu, Gd or Yb with 4f in the core, so VASP calculated these cells. The undoped ones are our DFT code's.", "check_against_measurements": "This method missed its check: for six elements, differences between mean shifts were 0.32 V off, where 0.25 was allowed and predicting no change gives 0.44. That supports a large change's direction, and not its size. The other quantities are unchecked. No measured shift was compared for Eu. No measured shift was compared for Pa.", "limits": "There is no silicon channel, gate metal or fixed charge, and the layer was put at the interface by hand. The potentials have no explicit long-range electrostatics. PET-MAD's energies favour large dipoles more than r²SCAN's do, so it probably exaggerates differences between layers. The slab's free faces can set its gap. The melt's height is fixed by an assumed volume for each oxide, which the added thickness mostly repeats.", "note": "This is one small glass. Its step scatters from glass to glass by 0.6 to 1.2 V, depending on the layer, so only the mean of many is a prediction. A state's shares are of its weight inside VASP's PAW spheres, and another division would give other shares.", "zero_of_the_shifts": "The blank only adds HfO₂ to HfO₂, which should shift nothing, yet its vacuum step lies 0.26 ± 0.05 V from that of the stack with no layer, for an unknown cause. So the zero of these shifts is unsure by about that much, and those from the blank were mostly more negative than the measured ones.", "threshold_shift_of_all_cells_V": {"mean": -0.34, "standard_error": 0.055, "cells": 128, "mean_from_the_stack_with_no_layer": -0.075}, "r2SCAN": {"vacuum_step_hafnia_less_silica_eV": 0.249, "slab_gap_eV": 3.24, "highest_filled_state_shares": {"Si": 0.0, "O": 0.9, "Hf": 0.03, "Pa": 0.07, "Eu": 0.01}, "lowest_empty_state_shares": {"Si": 0.0, "O": 0.01, "Hf": 0.0, "Pa": 0.99, "Eu": 0.0}, "threshold_shift_V": -1.211, "largest_force_left_eV_per_angstrom": 0.177, "dopants": {"Eu": {"effective_coordination_number": 5.12, "oxygen_bond_angstrom": 2.265, "share_of_its_oxygens_on_Si": 0.36, "share_of_its_oxygens_on_Hf": 0.36}, "Pa": {"effective_coordination_number": 5.5, "oxygen_bond_angstrom": 2.176, "share_of_its_oxygens_on_Si": 0.15, "share_of_its_oxygens_on_Hf": 0.63}}, "Si_O_Si_bridges": 43, "oxygens_on_one_Si": 9, "O_O_bonds": 0}, "structure_from_the_learned_potentials": {"cell_angstrom": [10.5, 10.5, 30.0], "elements": "Si O Si O O Si Si O Si O O O O Si O Si O O O O Si O Si O O Si Si Si O O O O Si O O Si O O O Si O O O Si O Si O O O O O O O Si Si O O O O O O O Si Si Si O Si O O Si O O Hf Hf Hf Hf Hf O O O Hf Hf O Hf Hf O O O O O O Hf O O O O O O Hf Hf O Hf O O O O O O Hf O O O Hf O Hf O Hf Hf O O O O O Hf O Hf O O O O O Hf Hf O Hf Hf O O O O O O O O O O O O O O O O O Pa Pa O O O Eu O O Pa Pa O O Pa O O Pa Eu", "tags": "11110010100100000000010111100001010100101010001010110011000111111111001122212222211122112112121211111212111212122212112122121212122112212111212211111111111111111111111111", "positions_angstrom": [[7.243, 4.809, 9.19], [4.262, 4.691, 11.505], [3.198, 0.914, 10.959], [9.938, 9.256, 14.727], [0.617, 8.298, 5.859], [5.634, 7.336, 8.54], [5.072, 3.396, 11.078], [6.863, 6.361, 8.989], [8.88, 9.424, 10.9], [8.092, 10.269, 7.935], [0.619, 5.64, 5.995], [4.944, 8.009, 9.802], [3.835, 1.949, 5.369], [0.667, 4.243, 6.825], [4.625, 6.351, 7.714], [8.202, 0.136, 6.341], [4.425, 3.103, 7.61], [7.179, 9.641, 5.529], [0.771, 4.534, 8.423], [8.822, 2.155, 8.57], [4.677, 1.736, 8.449], [6.219, 3.859, 10.057], [8.435, 2.931, 7.203], [2.304, 8.668, 9.839], [6.804, 0.342, 16.764], [3.034, 5.78, 11.547], [8.515, 9.555, 14.05], [1.352, 7.004, 6.455], [7.817, 1.752, 6.218], [5.42, 7.312, 5.367], [9.778, 3.491, 6.503], [10.416, 9.666, 10.44], [3.579, 0.453, 6.012], [4.029, 10.033, 11.13], [2.006, 3.444, 6.392], [3.69, 8.501, 10.669], [9.753, 10.49, 5.861], [1.272, 7.04, 8.088], [3.55, 7.353, 11.82], [5.799, 8.831, 5.934], [10.182, 4.293, 17.462], [2.869, 7.014, 5.906], [7.429, 8.42, 14.457], [7.788, 0.97, 8.984], [6.238, 1.427, 8.773], [0.658, 9.84, 6.357], [8.571, 5.056, 10.049], [2.009, 0.063, 5.802], [0.145, 6.421, 10.356], [0.725, 9.852, 7.966], [8.005, 0.223, 10.386], [8.752, 9.496, 12.465], [3.978, 0.544, 7.59], [3.627, 3.347, 6.215], [4.261, 1.859, 13.449], [1.947, 0.711, 9.968], [5.976, 8.555, 7.527], [4.214, 4.76, 5.616], [7.401, 4.099, 7.726], [2.009, 5.45, 12.685], [8.488, 7.921, 10.387], [4.14, 2.1, 10.05], [9.078, 6.435, 10.824], [1.157, 5.907, 9.231], [7.513, 1.383, 15.706], [5.393, 2.47, 12.333], [1.195, 9.814, 9.509], [8.95, 6.186, 12.376], [4.566, 9.791, 5.451], [4.319, 6.324, 6.111], [0.019, 3.653, 14.706], [2.557, 5.691, 9.99], [6.911, 4.421, 23.101], [9.498, 2.668, 24.199], [4.248, 9.67, 24.192], [2.883, 4.488, 19.204], [9.5, 9.667, 24.197], [8.351, 0.921, 24.625], [5.502, 6.168, 22.616], [2.78, 6.17, 22.812], [1.664, 4.421, 23.103], [5.369, 6.153, 20.521], [6.694, 4.35, 20.897], [0.324, 2.733, 20.465], [9.497, 6.166, 24.199], [5.542, 4.423, 24.576], [5.191, 7.918, 15.978], [6.85, 6.26, 19.182], [0.292, 7.922, 24.565], [1.469, 4.459, 20.935], [6.724, 9.666, 19.027], [1.664, 7.921, 23.096], [3.689, 1.366, 16.985], [8.35, 4.421, 24.627], [3.737, 3.015, 14.44], [0.291, 4.416, 24.573], [1.31, 6.466, 15.101], [9.454, 7.878, 20.798], [2.891, 7.886, 19.165], [2.728, 0.759, 18.691], [6.693, 7.99, 20.999], [6.913, 7.915, 23.097], [1.802, 2.67, 19.026], [2.777, 2.672, 22.815], [7.99, 0.575, 14.391], [1.492, 7.826, 20.944], [9.46, 4.423, 20.524], [0.253, 2.663, 22.617], [5.429, 2.698, 20.43], [8.032, 6.166, 22.805], [0.974, 1.135, 14.855], [5.498, 2.678, 22.616], [6.914, 0.92, 23.098], [2.777, 9.671, 22.804], [0.223, 9.522, 20.512], [5.54, 0.922, 24.564], [1.002, 9.823, 15.75], [5.322, 9.787, 20.423], [8.351, 7.913, 24.625], [6.596, 0.944, 20.989], [8.027, 2.672, 22.811], [3.101, 7.924, 24.622], [4.061, 9.557, 18.495], [4.248, 2.672, 24.202], [9.359, 6.376, 18.842], [1.662, 0.92, 23.098], [2.722, 7.302, 17.17], [3.101, 0.919, 24.623], [8.8, 1.756, 16.68], [0.25, 9.672, 22.612], [5.542, 7.921, 24.568], [7.974, 8.025, 19.35], [7.947, 0.811, 18.514], [3.1, 4.424, 24.633], [4.249, 6.171, 24.201], [0.102, 6.174, 20.534], [5.5, 9.666, 22.609], [1.67, 9.557, 19.153], [1.09, 0.893, 20.948], [4.531, 3.382, 18.582], [0.257, 6.166, 22.618], [9.23, 9.873, 19.221], [0.291, 0.915, 24.571], [8.024, 9.668, 22.815], [7.182, 4.818, 17.046], [2.998, 1.61, 12.363], [1.457, 6.138, 18.991], [2.705, 4.313, 16.893], [6.828, 2.486, 18.857], [4.997, 5.413, 15.361], [9.138, 6.102, 15.377], [9.358, 2.134, 19.296], [2.777, 9.085, 15.189], [4.606, 3.424, 16.374], [3.393, 6.916, 15.334], [7.926, 7.845, 17.26], [6.443, 2.578, 15.506], [1.063, 0.687, 17.323], [4.766, 10.089, 16.132], [4.1, 1.04, 20.233], [0.286, 8.377, 17.096], [0.147, 6.401, 17.011], [0.577, 2.569, 16.253], [4.072, 6.149, 18.965], [4.151, 4.374, 20.812], [8.095, 4.357, 18.828], [4.23, 8.018, 20.663], [4.769, 0.57, 14.2], [7.12, 6.755, 15.785], [0.034, 5.478, 13.614]]}, "structure_after_r2SCAN": {"cell_angstrom": [10.5, 10.5, 30.0], "elements": "Si O Si O O Si Si O Si O O O O Si O Si O O O O Si O Si O O Si Si Si O O O O Si O O Si O O O Si O O O Si O Si O O O O O O O Si Si O O O O O O O Si Si Si O Si O O Si O O Hf Hf Hf Hf Hf O O O Hf Hf O Hf Hf O O O O O O Hf O O O O O O Hf Hf O Hf O O O O O O Hf O O O Hf O Hf O Hf Hf O O O O O Hf O Hf O O O O O Hf Hf O Hf Hf O O O O O O O O O O O O O O O O O Pa Pa O O O Eu O O Pa Pa O O Pa O O Pa Eu", "tags": "11110010100100000000010111100001010100101010001010110011000111111111001122212222211122112112121211111212111212122212112122121212122112212111212211111111111111111111111111", "positions_angstrom": [[7.257, 4.814, 9.2], [4.262, 4.663, 11.466], [3.224, 0.911, 11.026], [10.261, 9.333, 14.66], [0.617, 8.298, 5.859], [5.634, 7.336, 8.54], [5.117, 3.383, 11.086], [6.863, 6.361, 8.989], [8.876, 9.468, 10.989], [8.092, 10.269, 7.935], [0.619, 5.64, 5.995], [4.926, 8.02, 9.787], [3.835, 1.949, 5.369], [0.667, 4.243, 6.825], [4.625, 6.351, 7.714], [8.202, 0.136, 6.341], [4.425, 3.103, 7.61], [7.179, 9.641, 5.529], [0.771, 4.534, 8.423], [8.822, 2.155, 8.57], [4.677, 1.736, 8.449], [6.237, 3.848, 10.04], [8.435, 2.931, 7.203], [2.288, 8.671, 9.85], [7.166, 0.443, 17.092], [3.028, 5.737, 11.509], [8.759, 9.632, 14.174], [1.352, 7.004, 6.455], [7.817, 1.752, 6.218], [5.42, 7.312, 5.367], [9.778, 3.491, 6.503], [10.389, 9.697, 10.432], [3.579, 0.453, 6.012], [4.014, 10.002, 11.19], [2.006, 3.444, 6.392], [3.675, 8.484, 10.678], [9.753, 10.49, 5.861], [1.272, 7.04, 8.088], [3.541, 7.306, 11.8], [5.799, 8.831, 5.934], [10.42, 4.383, 17.754], [2.869, 7.014, 5.906], [7.721, 8.468, 14.625], [7.788, 0.97, 8.984], [6.238, 1.427, 8.773], [0.658, 9.84, 6.357], [8.573, 5.079, 10.068], [2.009, 0.063, 5.802], [0.129, 6.452, 10.34], [0.725, 9.852, 7.966], [7.981, 0.218, 10.387], [8.79, 9.664, 12.552], [3.978, 0.544, 7.59], [3.627, 3.347, 6.215], [4.407, 1.881, 13.517], [1.971, 0.711, 10.021], [5.976, 8.555, 7.527], [4.214, 4.76, 5.616], [7.401, 4.099, 7.726], [1.976, 5.348, 12.588], [8.474, 7.942, 10.538], [4.169, 2.073, 10.069], [9.087, 6.437, 10.891], [1.146, 5.911, 9.234], [7.83, 1.468, 15.995], [5.489, 2.498, 12.349], [1.188, 9.83, 9.528], [8.984, 6.138, 12.436], [4.566, 9.791, 5.451], [4.319, 6.324, 6.111], [0.289, 3.851, 15.048], [2.565, 5.693, 9.948], [7.245, 4.51, 23.22], [9.833, 2.756, 24.319], [4.582, 9.759, 24.311], [3.161, 4.582, 19.364], [9.835, 9.756, 24.316], [8.686, 1.01, 24.744], [5.836, 6.257, 22.736], [3.114, 6.258, 22.931], [1.999, 4.509, 23.222], [5.673, 6.248, 20.665], [7.016, 4.422, 21.028], [0.618, 2.838, 20.622], [9.832, 6.255, 24.318], [5.876, 4.512, 24.695], [5.399, 8.044, 16.02], [7.191, 6.31, 19.388], [0.626, 8.011, 24.685], [1.796, 4.553, 21.069], [6.969, 9.699, 19.221], [1.999, 8.01, 23.215], [3.959, 1.502, 17.177], [8.684, 4.509, 24.746], [3.999, 3.027, 14.574], [0.625, 4.505, 24.692], [1.633, 6.566, 15.164], [9.768, 7.963, 20.942], [3.187, 7.97, 19.29], [2.984, 0.831, 18.873], [6.999, 8.055, 21.144], [7.248, 8.004, 23.216], [2.078, 2.759, 19.177], [3.112, 2.761, 22.935], [8.254, 0.613, 14.678], [1.807, 7.917, 21.076], [9.801, 4.553, 20.678], [0.587, 2.751, 22.736], [5.714, 2.826, 20.553], [8.366, 6.255, 22.925], [1.069, 1.248, 15.082], [5.833, 2.767, 22.735], [7.249, 1.009, 23.217], [3.112, 9.76, 22.923], [0.522, 9.606, 20.654], [5.875, 1.011, 24.684], [1.181, 9.917, 15.909], [5.584, 9.858, 20.583], [8.686, 8.002, 24.744], [6.996, 1.043, 21.012], [8.361, 2.761, 22.93], [3.435, 8.013, 24.742], [4.311, 9.652, 18.641], [4.582, 2.761, 24.321], [9.675, 6.512, 18.94], [1.996, 1.009, 23.217], [2.923, 7.372, 17.285], [3.435, 1.008, 24.742], [9.103, 1.961, 16.898], [0.584, 9.76, 22.731], [5.876, 8.009, 24.688], [8.268, 8.111, 19.51], [8.121, 0.913, 18.922], [3.435, 4.512, 24.752], [4.584, 6.26, 24.321], [0.404, 6.281, 20.675], [5.835, 9.755, 22.728], [1.941, 9.612, 19.284], [1.42, 0.979, 21.051], [4.786, 3.488, 18.719], [0.591, 6.254, 22.738], [9.479, 9.974, 19.432], [0.626, 1.004, 24.69], [8.358, 9.756, 22.934], [7.388, 4.971, 17.168], [3.114, 1.64, 12.428], [1.757, 6.23, 19.138], [2.915, 4.358, 17.079], [7.102, 2.69, 18.998], [5.16, 5.55, 15.528], [9.437, 6.304, 15.633], [9.596, 2.238, 19.554], [2.986, 9.258, 15.418], [4.836, 3.538, 16.53], [3.636, 7.132, 15.407], [7.983, 7.922, 17.456], [6.635, 2.542, 15.717], [1.357, 0.752, 17.502], [5.12, 10.274, 16.27], [4.428, 1.132, 20.38], [0.448, 8.464, 17.18], [0.533, 6.461, 17.159], [0.827, 2.66, 16.539], [4.357, 6.24, 19.121], [4.462, 4.468, 20.951], [8.406, 4.462, 18.996], [4.535, 8.103, 20.782], [4.936, 0.562, 14.194], [7.343, 6.801, 15.961], [0.146, 5.57, 13.762]]}, "run_times": ["melt and quench of 2 cells with the learned potential PET-MAD, 64 runs (170 atoms): 2,748 to 5,863 s each on 4 vCPUs (AMD EPYC, Intel Xeon).", "r²SCAN relaxation in VASP, 128 runs (170 atoms): 1,240 to 6,112 s each on 16 vCPUs (AMD EPYC, Intel Xeon).", "HSE06 single point in VASP, 4 runs (170 atoms): 1,778 to 3,280 s each on 16 vCPUs (AMD EPYC)."]}